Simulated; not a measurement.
{"formula": "La2ZrS5", "space_group": "Pnma", "property": "relaxed structure and ground state", "method": {"name": "r²SCAN", "program": "dft", "in_general": "The crystal is relaxed with density functional theory in a plane-wave PAW code, using r²SCAN, a meta-GGA functional, with spin. DFT starts from a learned potential's guess (PET-MAD or PET-OMat) where that lies near the starting structure, and from the starting structure too where the guess goes far. A few collinear magnetic orders are tried wherever a moment survives, and the relaxation keeps the starting symmetry unless such an order lowers it. All this is at 0 K, for perfectly ordered crystals, without zero-point energy, spin–orbit coupling, a Hubbard U or long-range dispersion forces."}, "values": {"volume_Å3_per_atom": 22.19, "density_g_per_cm3": 4.95, "formation_energy_eV_per_atom": -2.297, "cohesive_energy_eV_per_atom": 5.84, "band_gap_eV": 1.42, "least_direct_gap_eV": 1.42, "magnetic_order": "none"}, "structure": {"cell": {"a": 11.599, "b": 8.224, "c": 7.445}, "sites": [["La", "8d", 0.1724, 0.0013, 0.0529], ["Zr", "4c", 0.0093, 0.25, 0.5729], ["S", "4c", 0.0046, 0.25, 0.9417], ["S", "4c", 0.19, 0.25, 0.3576], ["S", "4c", 0.2932, 0.25, 0.8368], ["S", "8d", 0.0762, 0.5339, 0.6739]], "relaxed_in": "r²SCAN", "starting_structure": "a measured one from the Crystallography Open Database", "before_relaxation": {"space_group": "Pnma", "cell": {"a": 11.478, "b": 8.201, "c": 7.38}, "sites": [["La", "8d", 0.1712, 0.0018, 0.0584], ["Zr", "4c", 0.01, 0.25, 0.5709], ["S", "4c", 0.0044, 0.25, 0.9423], ["S", "4c", 0.1931, 0.25, 0.3594], ["S", "4c", 0.2915, 0.25, 0.84], ["S", "8d", 0.0736, 0.5347, 0.6777]]}}, "measured": ["Measured at 100 K: a = 11.478 Å, b = 8.201 Å and c = 7.380 Å (Raw and Ibers, Acta Crystallographica E, 2011; COD 2232987). The relaxed volume is 2.2% larger. In the measured cell, the relaxed fractional coordinates put every atom within 0.05 Å of its measured place."], "notes_on_the_results": {"notes": ["Relaxed La₂ZrS₅: space group Pnma, 32 atoms in the primitive cell, 22.19 Å³ per atom, 4.95 g/cm³", "Neighbours: La has 9 S (8 at 2.91 to 3.06 and 1 at 3.54 Å). Zr has 7 S at 2.57 to 2.75 Å. S1 has 1 Zr at 2.75 Å and 4 La (2 at 2.91 and 2 at 2.94 Å). S2 has 1 Zr at 2.64 Å and 4 La (2 at 2.99 and 2 at 3.06 Å). S3 has 1 Zr at 2.60 Å and 4 La (2 at 2.96 and 2 at 2.98 Å). S4 has 2 Zr at 2.57 and 2.74 Å (106° apart) and 3 La (1 at 3.05, 1 at 3.06 and 1 at 3.54 Å).", "Formation energy: −2.297 eV per atom, from double hcp La (space group P6_3/mmc), ω-Zr (space group P6/mmm, lower in r²SCAN than its usual form) and orthorhombic S₈ (space group Fddd).", "Magnetism: no moments survive from a start with parallel spins.", "Band gap (r²SCAN): 1.42 eV, direct, at Γ."]}, "run_times": {"this_calculation": ["The learned potential PET-MAD, first guess at the structure, which DFT may not use (32 atoms): 15 s on 4 vCPUs (AMD EPYC).", "r²SCAN single point, 2 runs (32 atoms): 15 s (72 k-points) and 21 s (18 k-points, spin-polarised) on 16 vCPUs (AMD EPYC).", "r²SCAN relaxation (32 atoms, 18 k-points, 7 steps): 17 s on 16 vCPUs (AMD EPYC).", "r²SCAN single point with band energies, 2 runs (32 atoms, 18 k-points): 11 s (bands at 5 k-points) and 37 s (bands at 60 k-points) on 16 vCPUs (AMD EPYC).", "Together these used 28 vCPU-minutes."]}}